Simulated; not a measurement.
{"formula": "CsTlHgCl4", "space_group": "P2_1/m", "property": "Bader charges", "method": {"name": "r²SCAN+rVV10, with Bader's analysis of the density", "program": "our DFT code", "known_error": "In our tests on over 100 crystals, our DFT code's and VASP's mean charges of an element differed by 0.01 e in the median, and by about 0.3 e at most, in perchlorates, where our DFT code's match a calculation with all the electrons."}, "notes": ["Sites are numbered by element in the order of the structure's list, and are given only where an element's atoms differ by 0.05 e or more.", "A Bader charge is not an oxidation state: in a salt it's usually smaller, and in an alloy it also counts how the atoms share the space.", "Our own script averages the atoms' charges, and gives any maximum of the density on a bond between two like atoms of a non-metal or metalloid to those atoms.", "The values leave out spin–orbit coupling.", "The remaining notes are on the crystal's structure and ground state.", "Without spin–orbit coupling, the gap in r²SCAN+rVV10 of a halide of Tl or Pb is typically about 10% too narrow."], "caution": "The crystal's structure or ground state is in some doubt; see the notes after the results.", "structure": {"cell": {"a": 6.262, "b": 7.294, "c": 10.547, "beta": 115.77}, "sites": [["Cs", "2e", 0.1872, 0.25, 0.4198], ["Tl", "2e", 0.35, 0.25, 0.9926], ["Hg", "2e", 0.724, 0.25, 0.8027], ["Cl", "2e", 0.8364, 0.25, 0.6105], ["Cl", "2e", 0.9023, 0.25, 0.0625], ["Cl", "4f", 0.5757, 0.0145, 0.2558]], "relaxed_in": "r²SCAN+rVV10", "starting_structure": "a calculated one from the Alexandria database"}, "values": {"mean_charges_e": {"Cs": 0.89, "Tl": 0.74, "Hg": 0.83, "Cl": -0.61}, "charges_of_unlike_sites_e": {"Cl1": -0.58, "Cl2": -0.59, "Cl3": -0.64}, "mean_basin_volumes_Å3": {"Cs": 38.0, "Tl": 30.0, "Hg": 22.7, "Cl": 31.6}}, "ground_state": {"method": "r²SCAN+rVV10", "program": "our DFT code", "energy_above_hull_meV_per_atom": 36, "magnetic_order": "none"}, "notes_on_the_results": {"notes": ["The remaining notes are on the crystal's structure and ground state.", "The crystal's relaxation moved far from the starting structure."]}, "run_times": {"this_property": ["Our DFT code, r²SCAN+rVV10 single point with Bader charges (14 atoms, 90 k-points): 16 s on 16 vCPUs (Intel Xeon)."]}}